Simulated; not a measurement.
{"material": "amorphous SiO₂/largely crystalline HfO₂ with an oxide layer of 50% Hg and 50% Ta", "family": "dipole layers between amorphous silica and largely crystalline hafnia", "design": {"dopant": "Hg", "codopant": "Ta", "share": 50}, "added_cations_1e14_per_cm2": {"Hg": 3.63, "Ta": 3.63}, "method": "Learned potentials made this structure. NEP89 quenched the two films, and PET-MAD relaxed them, and then, with every mass set to 25 u, melted the middle of the stack at 5000 K, held it at 3200 K for 4.5 ps, cooled it to 1400 K in 9 ps and then to 100 K, and relaxed it. r²SCAN at 500 eV (PAW, Γ point, dipole correction) then relaxed it for up to 12 steps, towards 0.12 eV/Å. Atoms tagged 0 stayed where the potentials put them, and those tagged 2 moved as one body. The undoped stacks' and crystalline oxides' values were calculated beforehand in the DFT code, with the same PAW files. A threshold shift is the vacuum step of a blank, which is the same stack with a layer of HfO₂, less this stack's.", "check_against_measurements": "This method missed its check: for six elements, differences between mean shifts were 0.32 V off, where 0.25 was allowed and predicting no change gives 0.44. That supports a large change's direction, and not its size. The other quantities are unchecked. No measured shift was compared for Hg.", "limits": "There is no silicon channel, gate metal or fixed charge, and the layer was put at the interface by hand. The potentials have no explicit long-range electrostatics. PET-MAD's energies favour large dipoles more than r²SCAN's do, so it probably exaggerates differences between layers. The slab's free faces can set its gap. The melt's height is fixed by an assumed volume for each oxide, which the added thickness mostly repeats.", "note": "This is one small glass. Its step scatters from glass to glass by 0.6 to 1.2 V, depending on the layer, so only the mean of many is a prediction. A state's shares are as the DFT code divides it among the atoms, and another division would give other shares.", "zero_of_the_shifts": "The blank only adds HfO₂ to HfO₂, which should shift nothing, yet its vacuum step lies 0.26 ± 0.05 V from that of the stack with no layer, for an unknown cause. So the zero of these shifts is unsure by about that much, and those from the blank were mostly more negative than the measured ones.", "r2SCAN": {"vacuum_step_hafnia_less_silica_eV": -0.697, "slab_gap_eV": 3.031, "highest_filled_state_shares": {"O": 0.83, "Si": 0.0, "Hf": 0.04, "Ta": 0.01, "Hg": 0.12}, "lowest_empty_state_shares": {"O": 0.47, "Si": 0.02, "Hf": 0.01, "Ta": 0.06, "Hg": 0.43}, "threshold_shift_V": -0.874, "largest_force_left_eV_per_angstrom": 0.415, "dopants": {"Hg": {"effective_coordination_number": 1.65, "oxygen_bond_angstrom": 2.061, "share_of_its_oxygens_on_Si": 0.4, "share_of_its_oxygens_on_Hf": 0.0}, "Ta": {"effective_coordination_number": 5.08, "oxygen_bond_angstrom": 1.952, "share_of_its_oxygens_on_Si": 0.15, "share_of_its_oxygens_on_Hf": 0.6}}, "Si_O_Si_bridges": 42, "oxygens_on_one_Si": 12, "O_O_bonds": 1}, "structure_from_the_learned_potentials": {"cell_angstrom": [10.5, 10.5, 29.0], "elements": "O Si Si O O Si Si O O Si O O O O O O Si Si O O O O O Si O O O O O Si O O Si Si Si O O O O O Si O Si O O Si O Si O O O O O O Si Si Si O Si O Si O O O O O Si Si Si O O O O O O O Hf O O Hf Hf O Hf O Hf O O Hf O O O Hf O O Hf O Hf O O Hf O O O O Hf O O O Hf Hf O O O Hf O Hf O Hf O O O Hf O Hf O Hf O O O Hf O O Hf O O Hf O Hf O O O Hf O O O Ta O O Hg O O O O Hg Ta O O O Hg O Ta Ta O O O Hg", "tags": "0111011010010010000011001111000001011000110100110100011000110100110110001221211212112121121222211112112222122112222121112112211212111221221121221111111111111111111111", "positions_angstrom": [[3.617, 1.126, 7.217], [4.139, 7.745, 16.207], [9.811, 0.353, 12.21], [8.917, 0.302, 10.859], [2.63, 7.328, 5.39], [7.293, 5.954, 11.403], [1.401, 1.702, 10.545], [6.095, 4.151, 5.627], [7.807, 7.15, 12.407], [1.507, 3.139, 6.013], [9.418, 0.23, 5.844], [2.046, 8.07, 9.964], [2.141, 4.634, 5.774], [0.182, 6.115, 5.836], [6.14, 3.039, 10.059], [10.441, 2.784, 5.68], [6.279, 2.517, 5.817], [1.749, 6.162, 6.166], [7.219, 9.412, 6.696], [8.988, 1.961, 7.767], [0.886, 0.754, 11.821], [7.189, 3.9, 14.799], [2.459, 2.173, 5.116], [8.832, 9.543, 6.796], [6.552, 4.758, 12.183], [4.385, 8.033, 11.042], [9.857, 7.541, 10.894], [2.26, 7.671, 12.705], [9.32, 8.074, 6.4], [2.61, 7.685, 8.486], [4.846, 8.746, 6.157], [6.202, 2.205, 7.416], [6.778, 5.261, 6.618], [9.34, 7.794, 12.431], [9.443, 6.507, 6.772], [0.225, 1.454, 9.478], [9.55, 9.367, 12.808], [1.699, 2.822, 7.608], [9.465, 6.393, 8.403], [7.808, 2.2, 5.366], [1.692, 4.777, 11.343], [6.251, 6.426, 10.294], [3.26, 8.761, 5.933], [0.587, 5.31, 10.279], [5.09, 1.649, 5.101], [9.194, 1.832, 6.142], [2.763, 1.483, 9.658], [2.875, 7.405, 11.251], [9.324, 9.931, 8.295], [8.552, 5.324, 10.62], [3.969, 6.852, 8.799], [2.619, 8.9, 7.411], [6.53, 4.688, 8.117], [8.086, 1.647, 8.844], [6.02, 3.293, 11.658], [3.077, 2.262, 8.244], [6.088, 8.315, 7.063], [6.265, 6.781, 6.573], [9.777, 6.174, 9.981], [1.65, 3.182, 11.12], [3.602, 1.123, 5.586], [4.429, 3.19, 11.973], [8.343, 5.433, 6.273], [1.749, 6.509, 7.774], [6.874, 2.284, 12.641], [1.467, 4.947, 12.935], [5.746, 3.326, 8.494], [9.323, 0.67, 9.337], [5.165, 7.434, 9.739], [5.972, 8.356, 8.696], [3.092, 10.142, 5.083], [4.138, 3.494, 8.344], [4.224, 7.338, 17.817], [0.247, 7.838, 21.893], [0.296, 9.589, 23.848], [6.855, 7.688, 18.399], [1.662, 9.588, 22.373], [9.18, 4.315, 17.975], [9.083, 9.256, 20.149], [6.911, 2.581, 22.392], [0.033, 7.847, 19.685], [5.5, 0.836, 21.903], [7.951, 6.009, 18.749], [6.023, 1.906, 17.707], [9.502, 4.332, 23.484], [3.985, 9.524, 19.724], [8.355, 9.585, 23.913], [0.048, 4.329, 19.848], [2.808, 6.995, 15.613], [8.022, 4.331, 22.105], [6.627, 1.025, 15.21], [6.911, 6.082, 22.391], [3.098, 9.586, 23.908], [8.356, 6.085, 23.913], [1.662, 2.587, 22.371], [6.495, 9.598, 20.288], [2.704, 6.08, 18.597], [4.199, 2.47, 19.909], [1.348, 1.013, 18.728], [6.914, 9.583, 22.387], [1.298, 9.52, 20.293], [3.851, 1.371, 15.364], [5.541, 2.581, 23.864], [5.495, 4.33, 21.905], [1.661, 6.088, 22.373], [2.777, 7.838, 22.089], [9.362, 5.995, 20.14], [8.025, 7.833, 22.1], [9.501, 7.834, 23.483], [5.199, 4.318, 19.775], [6.608, 6.067, 20.296], [5.496, 7.826, 21.905], [8.355, 2.581, 23.917], [9.503, 0.834, 23.482], [5.542, 6.079, 23.864], [2.333, 9.762, 18.563], [0.245, 4.336, 21.892], [5.338, 0.735, 19.647], [10.324, 9.654, 18.185], [1.201, 4.552, 18.137], [0.298, 2.587, 23.849], [1.419, 6.483, 14.136], [6.717, 2.537, 20.196], [4.244, 4.335, 23.486], [5.54, 9.583, 23.854], [2.614, 2.653, 18.531], [6.087, 9.94, 17.848], [2.779, 0.835, 22.087], [9.492, 2.559, 19.777], [4.244, 7.834, 23.486], [3.789, 4.349, 18.22], [4.115, 6.14, 20.033], [10.123, 0.524, 19.776], [2.775, 4.34, 22.089], [0.297, 6.085, 23.85], [7.815, 2.674, 18.508], [0.25, 0.841, 21.891], [4.245, 0.834, 23.484], [10.12, 7.103, 13.657], [1.609, 3.026, 20.234], [8.028, 0.833, 22.097], [5.331, 7.888, 19.748], [3.098, 2.586, 23.9], [3.098, 6.088, 23.905], [9.18, 2.556, 15.873], [7.811, 2.215, 14.367], [9.236, 7.454, 18.084], [9.272, 1.372, 13.364], [4.079, 2.344, 13.679], [0.424, 5.116, 15.447], [3.761, 0.858, 17.96], [4.024, 9.388, 16.212], [1.404, 6.093, 20.207], [1.952, 0.296, 15.258], [5.258, 0.548, 16.564], [2.966, 5.761, 11.044], [5.497, 7.393, 15.396], [8.324, 0.702, 18.576], [10.167, 9.817, 15.651], [1.549, 2.629, 16.59], [0.077, 3.746, 16.554], [8.15, 9.232, 18.174], [8.27, 9.381, 16.348], [6.656, 4.436, 18.33], [1.677, 7.842, 18.301], [6.329, 5.656, 15.071]]}, "structure_after_r2SCAN": {"cell_angstrom": [10.5, 10.5, 29.0], "elements": "O Si Si O O Si Si O O Si O O O O O O Si Si O O O O O Si O O O O O Si O O Si Si Si O O O O O Si O Si O O Si O Si O O O O O O Si Si Si O Si O Si O O O O O Si Si Si O O O O O O O Hf O O Hf Hf O Hf O Hf O O Hf O O O Hf O O Hf O Hf O O Hf O O O O Hf O O O Hf Hf O O O Hf O Hf O Hf O O O Hf O Hf O Hf O O O Hf O O Hf O O Hf O Hf O O O Hf O O O Ta O O Hg O O O O Hg Ta O O O Hg O Ta Ta O O O Hg", "tags": "0111011010010010000011001111000001011000110100110100011000110100110110001221211212112121121222211112112222122112222121112112211212111221221121221111111111111111111111", "positions_angstrom": [[3.617, 1.126, 7.217], [3.95, 7.193, 16.062], [9.825, 0.227, 12.121], [8.901, 0.271, 10.799], [2.63, 7.328, 5.39], [7.299, 5.86, 11.323], [1.433, 1.589, 10.495], [6.095, 4.151, 5.627], [7.81, 7.087, 12.269], [1.507, 3.139, 6.013], [9.418, 0.23, 5.844], [2.056, 8.034, 9.98], [2.141, 4.634, 5.774], [0.182, 6.115, 5.836], [6.086, 3.012, 10.054], [10.441, 2.784, 5.68], [6.279, 2.517, 5.817], [1.749, 6.162, 6.166], [7.219, 9.412, 6.696], [8.988, 1.961, 7.767], [0.906, 0.618, 11.738], [7.03, 3.525, 14.812], [2.459, 2.173, 5.116], [8.832, 9.543, 6.796], [6.618, 4.668, 12.164], [4.371, 7.924, 11.076], [10.018, 7.259, 10.932], [2.21, 7.455, 12.726], [9.32, 8.074, 6.4], [2.61, 7.685, 8.486], [4.846, 8.746, 6.157], [6.202, 2.205, 7.416], [6.778, 5.261, 6.618], [9.361, 7.632, 12.378], [9.443, 6.507, 6.772], [0.238, 1.441, 9.438], [9.604, 9.209, 12.623], [1.699, 2.822, 7.608], [9.465, 6.393, 8.403], [7.808, 2.2, 5.366], [1.653, 4.638, 11.186], [6.226, 6.346, 10.251], [3.26, 8.761, 5.933], [0.576, 5.026, 10.035], [5.09, 1.649, 5.101], [9.194, 1.832, 6.142], [2.792, 1.381, 9.605], [2.847, 7.295, 11.259], [9.324, 9.931, 8.295], [8.536, 5.191, 10.536], [3.969, 6.852, 8.799], [2.619, 8.9, 7.411], [6.53, 4.688, 8.117], [8.074, 1.688, 8.87], [6.007, 3.228, 11.659], [3.077, 2.262, 8.244], [6.088, 8.315, 7.063], [6.265, 6.781, 6.573], [9.806, 5.988, 9.924], [1.754, 3.042, 11.079], [3.602, 1.123, 5.586], [4.438, 3.261, 12.097], [8.343, 5.433, 6.273], [1.749, 6.509, 7.774], [6.829, 2.106, 12.514], [1.213, 4.82, 12.714], [5.746, 3.326, 8.494], [9.324, 0.687, 9.303], [5.167, 7.409, 9.74], [5.972, 8.356, 8.696], [3.092, 10.142, 5.083], [4.138, 3.494, 8.344], [4.245, 6.64, 17.579], [0.1, 7.219, 21.576], [0.149, 8.97, 23.53], [6.814, 7.1, 18.157], [1.514, 8.968, 22.056], [9.142, 3.746, 17.748], [8.98, 8.628, 19.748], [6.763, 1.962, 22.074], [-0.035, 7.228, 19.362], [5.352, 0.217, 21.586], [7.871, 5.388, 18.476], [5.92, 1.208, 17.528], [9.355, 3.713, 23.166], [3.888, 8.927, 19.301], [8.207, 8.966, 23.596], [-0.078, 3.714, 19.556], [2.67, 6.313, 15.548], [7.875, 3.712, 21.787], [6.563, 0.622, 15.002], [6.763, 5.463, 22.074], [2.95, 8.967, 23.59], [8.209, 5.466, 23.596], [1.514, 1.968, 22.053], [6.343, 9.032, 19.927], [2.636, 5.448, 18.326], [4.038, 1.883, 19.657], [1.216, 0.428, 18.312], [6.766, 8.964, 22.07], [1.19, 8.936, 19.958], [3.918, 0.402, 14.751], [5.393, 1.962, 23.546], [5.348, 3.711, 21.588], [1.513, 5.469, 22.056], [2.629, 7.219, 21.772], [9.244, 5.389, 19.879], [7.878, 7.214, 21.782], [9.353, 7.215, 23.166], [5.123, 3.702, 19.461], [6.475, 5.432, 19.975], [5.349, 7.208, 21.587], [8.208, 1.962, 23.599], [9.355, 0.215, 23.165], [5.394, 5.46, 23.546], [2.214, 9.162, 18.13], [0.098, 3.717, 21.574], [5.178, 0.193, 19.423], [10.333, 8.974, 17.836], [1.136, 3.908, 17.858], [0.15, 1.968, 23.531], [1.259, 6.183, 14.06], [6.602, 1.901, 19.883], [4.096, 3.716, 23.168], [5.393, 8.964, 23.537], [2.493, 2.055, 18.238], [6.094, 9.189, 17.193], [2.632, 0.216, 21.77], [9.359, 1.92, 19.485], [4.097, 7.215, 23.168], [3.719, 3.719, 17.915], [3.995, 5.503, 19.774], [10.05, -0.113, 19.431], [2.628, 3.72, 21.772], [0.149, 5.466, 23.532], [7.777, 2.033, 18.17], [0.103, 0.222, 21.574], [4.098, 0.215, 23.166], [10.004, 6.978, 13.702], [1.454, 2.369, 19.926], [7.88, 0.214, 21.779], [5.228, 7.286, 19.442], [2.951, 1.967, 23.582], [2.951, 5.469, 23.587], [9.01, 2.06, 15.815], [7.702, 1.882, 14.273], [9.184, 6.785, 17.753], [9.259, 1.198, 13.282], [4.126, 1.87, 13.444], [0.272, 4.646, 15.194], [3.652, 0.346, 17.618], [3.579, 8.774, 16.26], [1.282, 5.447, 19.894], [1.888, -0.252, 14.758], [5.132, -0.045, 16.308], [2.901, 5.663, 10.964], [5.231, 7.027, 15.091], [8.301, 0.053, 18.15], [10.132, 9.342, 15.335], [1.509, 2.122, 16.175], [0.039, 3.232, 16.285], [8.113, 8.574, 17.765], [8.294, 8.671, 15.946], [6.601, 3.787, 18.03], [1.648, 7.198, 18.032], [6.138, 5.296, 14.876]]}, "run_times": ["melt and quench of 2 cells with the learned potential PET-MAD, 64 runs (166 atoms): 2,967 to 5,848 s each on 4 vCPUs (AMD EPYC, Intel Xeon).", "r²SCAN relaxation, 120 runs (166 atoms): 178 to 1,209 s each on 16 vCPUs (AMD EPYC, Intel Xeon).", "HSE06 single point, 3 runs (166 atoms): 631 to 930 s each on 16 vCPUs (AMD EPYC, Intel Xeon)."]}